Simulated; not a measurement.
{"formula": "Ba4TiN4", "space_group": "P-1", "property": "point defect", "of": {"defect": "Ta on Ti's site"}, "method": {"name": "r²SCAN supercell at one k-point, searched from several starting structures in PBEsol, relaxed in VASP, given its energies by single points in our DFT code, corrected for its size, and set against HSE06's band edges", "program": "VASP 6.6.1 for the supercells' structures, with our DFT code for their energies, our DFT code for the band edges and the permittivity, and pydefect 0.10.1 for the correction", "known_error": "Twenty donors' levels were 0.15 eV from measured ones on average, but the seven deeper than 0.1 eV were 0.4 off and the worst 1.4; formation energies were 0.5 eV off for Schottky and Frenkel pairs, nearly all in halides, and a like calculation of neutral oxygen vacancies was 0.8 eV off. All those tests but the oxygen vacancies' had VASP's energies for the supercells, and not our DFT code's. The cells weren't relaxed again in our DFT code, which would usually change the energies only slightly."}, "notes": ["Charges from +1 to −1 were calculated, in a supercell of 54 atoms whose images lie 10.7 Å apart. There, at one mean-value k-point, away from Γ, VASP relaxed ten defect structures with PBEsol, and then, with r²SCAN, the best at each charge that the defect held. A relaxation stops, often at its first step in the second functional, once it is predicted to gain under 4 meV more in the first or 8 meV in the second, and that gain is counted. One that runs out of steps may have up to 50 meV left. The size correction (after Kumagai and Oba) uses a static permittivity of 21 to 31 by axis.", "Only the nearest neighbours are listed, so longer bonds may be left out.", "Spin–orbit coupling is left out, though it is strong in the 5d shell of Ta, so any level or spin that involves that shell is less sure.", "The remaining notes are on the crystal's structure and ground state.", "The gap in r²SCAN is typically 20 to 30% too narrow, by our tests."], "caution": "Some of these results are doubtful; see the notes after them.", "values": {"host_band_gap_eV": 1.67, "stable_charges": [1, 0], "further_charges_may_be_stable": true, "transition_levels": [{"charges": "+1/0", "above_valence_band_eV": 1.66, "below_conduction_band_eV": 0.02, "kind": "shallow donor"}], "formation_energy_with_fermi_level_at_valence_band_top_eV": {"+1": -1.4, "0": 0.26}, "formation_energy_with_fermi_level_in_mid_gap_eV": -0.56, "growth_for_these_energies": {"chemical_potentials_from_elements_at_0_K_eV": {"Ta": -4.59, "Ti": -4.39}, "in_equilibrium_with": ["the phases into which the crystal would decompose, in its place", "solid Ba₁₂N₇ from our own calculations", "solid BaN₂ from the Materials Project", "solid Ba₅Ti₂N₆ from the Materials Project", "solid Ba₂TaN₃ from the Materials Project"]}}, "structure": {"cell": {"a": 6.716, "b": 6.79, "c": 9.646, "alpha": 72.2, "beta": 79.42, "gamma": 66}, "sites": [["Ba", "2i", 0.2114, 0.005, 0.0617], ["Ba", "2i", 0.2471, 0.7304, 0.4604], ["Ba", "2i", 0.2697, 0.0766, 0.6542], ["Ba", "2i", 0.2914, 0.5245, 0.8797], ["Ti", "2i", 0.2312, 0.3381, 0.2562], ["N", "2i", 0.035, 0.1746, 0.3177], ["N", "2i", 0.0755, 0.6388, 0.1373], ["N", "2i", 0.4004, 0.3141, 0.4113], ["N", "2i", 0.4591, 0.1807, 0.1267]], "relaxed_in": "r²SCAN", "starting_structure": "a calculated one from the Materials Project"}, "ground_state": {"method": "r²SCAN", "program": "our DFT code", "energy_above_hull_meV_per_atom": 44, "magnetic_order": "none"}, "notes_on_the_results": {"notes": ["Aligned by the mean electrostatic potential, HSE06's valence-band top lies 0.43 eV below r²SCAN's, and its conduction-band bottom 0.16 eV above r²SCAN's, whose gap is 1.09 eV with the supercell's settings. Unless it is said below, a deep level stays put while those edges move, so its depth changes by that edge's shift.", "The formation energies and levels are from single points in our DFT code with r²SCAN, at the same k-point, on the structures that VASP relaxed: the perfect cell's and the defect's at a charge of +1. The elements' energies are our DFT code's too, as the chemical potentials are. The structures, the spins, the orbitals that decide which states count and the band masses are VASP's. So are r²SCAN's own gap and band edges above.", "The level (+1/0) is shallow: no deeper state of its electron was found by a search that began in PBEsol, and a hydrogen-like model with a calculated band mass of 0.76 free-electron masses binds it by roughly 0.015 eV.", "At a charge of +1, it has 4 N at 1.96 Å, where Ti had 4 N at 1.96 Å.", "By these energies the crystal can't form from N₂ at 1000 K and 1 bar (−1.03 eV for N), so, of the growths that its competing phases allow, the one that needs the least of that gas is taken, whether or not it is the best. These energies put the crystal 44 meV per atom above its competing phases of other formulas, so it is taken as level with them, which narrows the chemical potentials' range or fixes them.", "Where Ta has a partly filled d or f shell, its levels are less sure, since r²SCAN misplaces such a shell. At a charge of −1 the extra electrons spread widely from each of the search's usual starting structures that settled in PBEsol, whose conduction band lies too low. So four distorted starting structures were relaxed again at a k-point where that band lies 0.08 eV higher. None gave a settled structure with those electrons localised in the gap. A DX centre isn't ruled out.", "With the Fermi level less than 1.40 eV above the valence-band top its energy is below zero, so it would form until it had pushed the Fermi level back."]}, "run_times": {"this_property": ["Our DFT code, r²SCAN single point (18 atoms, 24 k-points): 18 s on 4 vCPUs (Intel Xeon).", "Our DFT code, HSE06 single point with band energies (18 atoms, 48 k-points, bands at 1 k-point): 2.6 min on 32 vCPUs (Intel Xeon).", "Our DFT code, r²SCAN single point with band energies (18 atoms, 60 k-points, bands at 4 k-points): 10 s on 16 vCPUs (Intel Xeon).", "Our DFT code, r²SCAN DFPT Γ-point phonons, permittivity and Born charges with their ground state (18 atoms, 75 k-points, further k-points of its own for the field's response): 91 s on 16 vCPUs (AMD EPYC).", "pydefect, finite-size charge corrections, 9 runs: 2 to 4 s each on 4 vCPUs (Intel Xeon), summing to 28 s.", "Our DFT code, r²SCAN single point, 2 runs (54 atoms, 1 k-point): 17 s (charged cell) and 18 s on 4 vCPUs (Intel Xeon).", "Its runs, timed or not, include those on the perfect crystal, and any on an element, but not those behind its hull of competing phases."]}}